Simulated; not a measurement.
{"formula": "ZrGeO4", "space_group": "I4_1/a", "property": "the elastic constants, and the bulk, shear and Young's moduli", "method": {"name": "small strains, starting from the crystal as relaxed in r²SCAN+D4", "program": "our DFT code", "run_in": "r²SCAN+D4", "as_run": ["Our DFT code strained the relaxed crystal, in r²SCAN+D4."], "in_general": "The cell is strained slightly along each independent direction, its atoms are relaxed, and the elastic constants are read from the stresses, in the ground state's own method and magnetic order. The moduli are Hill's means for a dense polycrystal at 0 K. They say how a perfect crystal gives at first, and nothing of when it yields or breaks. Our DFT code, VASP or ABINIT gives the forces and stresses, and our own scripts fit the constants to them. Outside our DFT code they also relax the atoms, and they correct VASP's stress for its cutoff."}, "notes": ["Our DFT code strained the relaxed crystal, in r²SCAN+D4."], "structure": {"origin_choice": 2, "cell": {"a": 4.864, "c": 10.564}, "sites": [["Zr", "4a", 0, 0.25, 0.125], ["Ge", "4b", 0, 0.25, 0.625], ["O", "16f", 0.1721, 0.0165, 0.2932]], "relaxed_in": "r²SCAN+D4", "starting_structure": "a measured one from the Crystallography Open Database"}, "values": {"bulk_modulus_in_GPa": 232, "shear_modulus_in_GPa": 100, "Young's_modulus_in_GPa": 261}, "notes_on_the_results": {"notes": ["Elastic constants in GPa (atoms relaxed under strains of about 1%, x along a and y in the plane of a and b): C₁₁ = 426, C₁₂ = 182, C₁₃ = 142, C₃₃ = 329, C₄₄ = 81.7, C₆₆ = 109, C₁₆ = 24.3.", "A polycrystal, by Hill's mean: bulk modulus 232 GPa, shear modulus 99.6 GPa, Young's modulus 261 GPa, Poisson's ratio 0.31.", "A scan of these strained cells with the program dftd4 found no sharp step in D4."]}, "run_times": {"this_calculation": ["Our DFT code, r²SCAN+D4 relaxation in a fixed cell for the elastic constants, 4 runs (12 atoms, 144 k-points): from 8 s (4 steps) to 23 s (5 steps) on 16 vCPUs, summing to 55 s.", "Our DFT code, r²SCAN+D4 relaxation in a fixed cell for the elastic constants (12 atoms, 144 k-points, 1 step): 13 s on 4 vCPUs (Intel Xeon).", "dftd4, D4 dispersion coefficients under strain (12 atoms): 1 s on 4 vCPUs (AMD EPYC).", "Together these used 16 vCPU-minutes."]}}